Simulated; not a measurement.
{"formula": "Sc5Zr4Ag", "space_group": "P4/mmm", "property": "plasma frequency and Fermi velocity", "method": {"name": "r²SCAN", "program": "The DFT code and BoltzTraP2 26.3.1", "known_error": "In our tests on 28 metals, its plasma frequencies missed the measured ones by 13% in the median and were mostly too high, most of all in the magnets Fe and FeSn, at 1.7 and 2.6 times the measured."}, "notes": ["BoltzTraP2 interpolated the bands from 600 irreducible k-points. The sums over the Fermi surface are at 300 K, without spin–orbit coupling. The plasma frequency is Drude's, unscreened. All electrons are taken to have one mean free path λ, which isn't calculated. Correlations that make electrons heavier are left out.", "These are the figures of the magnetic order that is given, and can change much with that order."], "caution": "The crystal's structure or ground state is in some doubt; see the notes after the results.", "values": {"plasma_frequency_eV": 2.91, "rms_fermi_velocity_1e5_m_per_s": 2.65, "resistivity_times_mean_free_path_1e-16_ohm_m2": 17.0, "lowest_plasma_frequency_eV": 2.14, "highest_plasma_frequency_eV": 3.23, "resistivity_times_mean_free_path_along_best_axis_1e-16_ohm_m2": 14.1, "resistivity_times_mean_free_path_along_worst_axis_1e-16_ohm_m2": 28.8, "spin_polarisation_of_current_percent": -5}, "structure": {"cell": {"a": 3.226, "c": 22.099}, "sites": [["Sc", "1a", 0, 0, 0], ["Sc", "2g", 0, 0, 0.2066], ["Sc", "2g", 0, 0, 0.4125], ["Zr", "2h", 0.5, 0.5, 0.1036], ["Zr", "2h", 0.5, 0.5, 0.312], ["Ag", "1d", 0.5, 0.5, 0.5]], "relaxed_in": "r²SCAN", "starting_structure": "a calculated one from the Alexandria database"}, "ground_state": {"method": "r²SCAN", "program": "dft", "energy_above_hull_meV_per_atom": 55, "magnetic_order": "ferrimagnetic", "kind_of_order_is_decided_in_this_method": false}, "notes_on_the_results": {"notes": ["The plasma frequency is 3.23 eV in the ab plane and 2.14 along c, with a root mean square of 2.91.", "The resistivity times λ is 14.1 × 10⁻¹⁶ Ω m² in the ab plane and 28.8 along c, with a harmonic mean of 17.0.", "The mean plasma frequency is 2.00 eV for the majority spin and 2.11 eV for the minority spin, which add in squares. In these sums the two spins have 0.61 and 0.45 states per eV and atom, with root-mean-square velocities of 2.41 and 2.95 × 10⁵ m/s. With one relaxation time, the current's spin polarisation is 5%, in favour of the minority spin.", "The remaining notes are on the crystal's structure and ground state.", "DFT often gives a metal weak moments that the real one lacks, so this one's may not be real."]}, "run_times": {"this_property": ["r²SCAN single point with band energies, 7 runs (10 atoms, 484 k-points, spin-polarised): from 25 s (bands at 240 k-points) to 66 s (bands at 320 k-points) on 16 vCPUs (AMD EPYC), summing to 5.2 min.", "BoltzTraP2, band interpolation and Boltzmann transport, 4 runs (10 atoms, 24 bands): from 6 s (56 irreducible k-points) to 10 s (600 irreducible k-points) on 4 vCPUs (AMD EPYC), summing to 29 s.", "Together these used 85 vCPU-minutes."]}}